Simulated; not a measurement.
{"formula": "Ca3Ag3In8", "space_group": "Immm", "property": "electric field gradients and quadrupole couplings", "method": {"name": "r²SCAN", "program": "dft", "known_error": "In our tests on 74 crystals, 83 quadrupole couplings of various elements lay typically 10% from the measured ones, and within 25% four times in five, though small ones can be far off."}, "notes": ["The gradients are for atoms at rest. Vzz is the tensor's principal value of largest size. A coupling is the size of eQVzz/h, for the isotope's tabulated quadrupole moment Q (Stone, IAEA, INDC(NDS)-0833, 2021). A site's number counts its element's sites in the structure's order.", "Spin–orbit coupling is left out, which can move the gradients at and beside In. In our tests it moved some heavy elements' by next to nothing, and Bi's in Bi₂Se₃ by over half."], "caution": "Some of these results are doubtful; see the notes after them.", "structure": {"cell": {"a": 4.698, "b": 10.774, "c": 13.452}, "sites": [["Ca", "2a", 0, 0, 0], ["Ca", "4i", 0, 0, 0.2988], ["Ag", "2d", 0.5, 0, 0.5], ["Ag", "4h", 0, 0.1669, 0.5], ["In", "8l", 0, 0.2914, 0.1327], ["In", "8l", 0, 0.3662, 0.3493]], "relaxed_in": "r²SCAN", "starting_structure": "a calculated one from the Alexandria database"}, "values": {"sites": {"Ca1": {"Vzz_1e21_V_per_m2": 0.78, "asymmetry": 0.67, "isotope": "43Ca", "quadrupole_coupling_size_MHz": 0.773, "highest_NQR_line_MHz": 0.158}, "Ca2": {"Vzz_1e21_V_per_m2": 0.87, "asymmetry": 0.55, "isotope": "43Ca", "quadrupole_coupling_size_MHz": 0.857, "highest_NQR_line_MHz": 0.178}, "Ag1": {"Vzz_1e21_V_per_m2": 3.25, "asymmetry": 0.02}, "Ag2": {"Vzz_1e21_V_per_m2": -1.8, "asymmetry": 0.19}, "In1": {"Vzz_1e21_V_per_m2": 6.63, "asymmetry": 0.53, "Vzz_axis": "at 43° to its shortest bond (to Ag)", "isotope": "115In", "quadrupole_coupling_size_MHz": 124, "highest_NQR_line_MHz": 20.1}, "In2": {"Vzz_1e21_V_per_m2": -5.33, "asymmetry": 0.87, "Vzz_axis": "along a", "isotope": "115In", "quadrupole_coupling_size_MHz": 99.5, "highest_NQR_line_MHz": 15.5}}}, "ground_state": {"method": "r²SCAN", "program": "dft", "energy_above_hull_meV_per_atom": 18, "magnetic_order": "none"}, "notes_on_the_results": {"notes": ["By Löwdin's projections, In1's p orbital along the axis of Vzz holds 0.70 electrons, and the two across it 0.82 each on average; In2's p orbital along the axis of Vzz holds 0.81 electrons, and the two across it 0.76 each on average. These counts move charge from anions to cations, so they compare only between sites with like neighbours, and to about 0.03 electron. In our tests an imbalance of under 0.2 electron followed the gradient poorly.", "At Ca1, Ca2, Ag1 and Ag2, a coarser mesh of k-points may change the gradient by up to a quarter, or by 0.04 × 10²¹ V/m² where it is small.", "Where the asymmetry is near 1, Vzz's sign and axis say little."]}, "run_times": {"this_property": ["r²SCAN single point with electric field gradients, 2 runs (14 atoms): 15 s (288 k-points) and 22 s (576 k-points) on 16 vCPUs (AMD EPYC).", "r²SCAN single point (14 atoms, 288 k-points): 25 s on 16 vCPUs (AMD EPYC).", "Together these used 17 vCPU-minutes."]}}